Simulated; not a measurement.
{"formula": "Co3(C2O4)(SeO3)2", "space_group": "C2/m", "property": "band gap and magnetic moments under pressure", "method": {"name": "r²SCAN+U (U = 2.3 eV on Co), from cells of slightly less and more volume with the shape and atoms relaxed, at 0 K", "program": "dft", "known_error": "In our tests of r²SCAN on nine mostly stiff crystals without moments, the gap's dE/d ln V was on average 1.0 eV from the measured one and its dE/dP 7 meV per GPa, though a soft crystal's error per GPa can be many times that, and those tests say nothing of a magnet's slopes."}, "notes": ["The remaining notes are on the crystal's structure and ground state.", "In our tests on oxides, the gap in r²SCAN with a U missed measured ones by 0.5 eV on average, and was about as often too wide as too narrow.", "r²SCAN+U can choose the wrong magnetic order, or give one to a crystal that really has none."], "structure": {"cell": {"a": 9.212, "b": 6.532, "c": 7.818, "beta": 117.24}, "sites": [["Co", "2a", 0, 0, 0], ["Co", "4i", 0.3085, 0, 0.8186], ["C", "4i", 0.043, 0, 0.4345], ["Se", "4i", 0.3414, 0, 0.2575], ["O", "4i", 0.0508, 0, 0.7444], ["O", "4i", 0.1953, 0, 0.5161], ["O", "4i", 0.4418, 0, 0.1219], ["O", "8j", 0.197, 0.1882, 0.1527]], "relaxed_in": "r²SCAN+U (U = 2.3 eV on Co)", "starting_structure": "a calculated one from the Materials Project"}, "values": {"gap_slope_with_pressure_meV_per_GPa": -100, "gap_slope_with_log_volume_eV": 6.76, "least_direct_gap_slope_with_log_volume_eV": 6.72, "log_moment_slope_with_log_volume": 0.03, "hydrostatic_bulk_modulus_GPa": 67.3}, "ground_state": {"method": "r²SCAN+U", "program": "dft", "energy_above_hull_meV_per_atom": 102, "band_gap_eV": 2.7, "magnetic_order": "antiferromagnetic"}, "notes_on_the_results": {"notes": ["With 2% less and more volume (steps of 0.02 in ln V), and the shape and atoms relaxed, in the same magnetic order, the pressure changes by +1.45 and −1.24 GPa, which is a bulk modulus of 67.3 GPa. Each 1% of volume changes a by 0.20%, b by 0.37% and c by 0.58%, and the angles too.", "The r²SCAN+U gap changes by −138 meV when squeezed and by +133 meV when stretched, so dE/d ln V is 6.76 eV and dE/dP is −100.5 meV per GPa.", "The least direct gap changes by −137 meV when squeezed and by +132 meV when stretched, so its dE/d ln V is 6.72 eV and its dE/dP is −99.9 meV per GPa.", "The integral of the spin density's size, which is 0.52 μB per atom, changes by −0.06% when squeezed and by +0.06% when stretched, so d ln m/d ln V is 0.03."]}, "run_times": {"this_property": ["r²SCAN+U relaxation in a fixed cell, 9 runs (34 atoms, 105 k-points, spin-polarised): from 91 s (3 steps) to 3.1 min (5 steps) on 16 vCPUs (AMD EPYC), summing to 22 min.", "r²SCAN+U single point with band energies, 3 runs (34 atoms, 105 k-points, bands at 47 k-points, spin-polarised): 58 to 77 s each on 16 vCPUs (AMD EPYC), summing to 3.3 min.", "Together these used 6.6 vCPU-hours."]}}